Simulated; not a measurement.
{"step": "SiHN(CH3)2* → N(CH3)2* + SiH*", "face": "Ti₅Si₃(0001)", "about": "Part of a network of reactions for the thermal atomic layer deposition of Ti5Si3 on itself. The slab was cut from the crystal at rev-vdW-DF2's lattice (a = 7.444, c = 5.105 Å), and is 7.7 Å thick, with its lowest 53% of atoms held and Si and Ti outermost. In rev-vdW-DF2 it had the lowest surface energy of 13 endings of 3 low-index faces that aren't polar, each in its smallest cell, at chemical potentials midway between those of the film's equilibria with its two neighbouring solids. It's a magnet in rev-vdW-DF2, with up to 0.3 μB on an atom, and the learned potentials that proposed its structures take no spin. In rev-vdW-DF2's tests of this slab with Cl, CO and an adatom, a finer k-mesh than the energies' moved an energy of adsorption by up to 0.005 eV (0.2%), and more held layers by 0.08 eV (3.8%), where the percentages are of those energies' mean size. The moments lie in the slab's held underside, and the calculated crystal has none. They vary by a few μB a cell with the method and the k-mesh, at little cost in energy. r²SCAN+rVV10 would make the clean slab a stronger magnet, and 10 meV an atom lower than without spin, but that state isn't used.", "method": "Plane-wave PAW DFT in our DFT code. rev-vdW-DF2 made the structures and vibrations, from starts that learned potentials proposed, and r²SCAN+rVV10, optB88-vdW and RPBE are single points on those structures. optB88-vdW is close kin to rev-vdW-DF2, so their agreement shows little, and RPBE has no dispersion, so it binds large fragments too weakly. A star marks what is adsorbed. Each fragment is alone in its cell on a clean face, where a film that grows is crowded and rough. Energies are electronic, with no zero-point energy unless they say so. The slab is Ti54Si36, with its lowest 48 atoms held, in a cell of 1.44 nm² by 25 Å, with a dipole correction. Its k-mesh is 2×2 shifted for structures and 3×3 shifted for energies, which are extrapolated from a Gaussian smearing of 0.2 eV. Each energy had a search for lower electronic states. rev-vdW-DF2's also tested for a magnet, and the other methods have spin only where it found one. Wavenumbers are with the slab held still, so by the reduced mass the stretch of a bond to one of its atoms is too low, by up to about half where that atom is much the lighter. Reactants and products are each at their lowest found, and apart, from runs that aren't among those timed here. Atoms count as bonded within 1.22 times the sum of their covalent radii plus 0.1 Å, and hollows of different stacking aren't told apart.", "search": "The learned potential PET-MAD began 18 scans and 40 guesses with the bonds half made, and refined the lowest, which it also tried at 24 other places. Another learned potential climbed from 32 copies of the lowest tops. DFT tried 2 of the lowest paths, and a lower one may exist. Moves between sites and conformers are taken to be faster than the step. One calculator jumped between all these structures, which is the likely cause of any warning on its trajectory's energy.", "known_errors": ["Against 15 barriers of small molecules on Ru, Rh, Ir and NiAl, derived from measurements (three are those of functionals that match molecular beams, one of them RPBE), the mean absolute error was 0.41 eV (46% of the mean size) in rev-vdW-DF2, 0.50 (55%) in r²SCAN+rVV10, 0.35 (39%) in optB88-vdW and 0.16 (18%) in RPBE. On average rev-vdW-DF2 put the 7 from the gas 0.56 eV (77%) too low, the 5 splittings on the surface 0.29 eV (31%) too low and the 3 recombinations 0.28 eV (22%) too high. In rev-vdW-DF2, 29 differences between them of over 0.2 eV (0.87 on average) were 58% off, and 86% had the right sign. So rev-vdW-DF2 missed our pass mark (0.2 eV and 25%, with differences under 50% off and 85% right in sign). RPBE met it. Trends between faces are barely tested. No measured case had a halogen, a precursor or a large ligand, or was on Mo or a silicide.", "A random 162 steps were searched again on PET-MAD alone, about three times as hard and from another seed. In rev-vdW-DF2 its top was over 0.1 eV lower (about 14% of a typical barrier) in 24, and that much higher in 11. Only 10 of the lower ones were converged saddles that lead to the products, and those were at most 0.5 eV lower.", "As a test of the program alone, VASP made r²SCAN+rVV10 single points on the same structures for 1099 steps of smaller fragments without spin. Its barriers differed from our DFT code's by a mean 0.004 eV (0.6% of their mean size), and by at most 0.03."], "outcome": "The top is a saddle that was converged on DFT's forces, with a negative curvature along its mode. DFT relaxations from its two sides gave the structures before and after it. Those could stop at 0.05 eV/Å, so either may be a shelf and no true minimum.", "top_above_the_reactants_eV": {"rev-vdW-DF2": 0.99, "r²SCAN+rVV10": 1.12, "optB88-vdW": 0.98, "RPBE": 0.98, "range": "0.14 eV, 14% of their mean size (0.14 eV without RPBE)"}, "reaction_energy_eV": {"rev-vdW-DF2": -0.05, "r²SCAN+rVV10": -0.05, "optB88-vdW": 0.04, "RPBE": 0.27, "range": "0.32 eV, 312% of their mean size (0.09 eV without RPBE)", "signs": "differ"}, "rates": {"about": "By transition-state theory, at kT/h over the highest in free energy of the top and the two sides, with no tunnelling, diffusion or count of equivalent paths. Where two fragments meet, a constant is per site, and is to be multiplied by both coverages. The adsorbate's atoms vibrate harmonically on a rigid slab, with imaginary modes and those under 50 cm⁻¹ raised to that, which understates the entropy of what is loosely bound.", "°C": [200, 300, 400], "forward": {"rev-vdW-DF2_zero_point_change_to_the_top_eV": -0.07, "rev-vdW-DF2_prefactor_over_the_top_at_300_°C_per_s": "2.7e+13", "log10_rate_constant_per_s": {"rev-vdW-DF2": [3.5, 5.3, 6.6], "r²SCAN+rVV10": [2.1, 4.2, 5.6], "optB88-vdW": [3.7, 5.5, 6.7], "RPBE": [3.6, 5.4, 6.6], "range": [1.6, 1.3, 1.1], "range_without_RPBE": [1.6, 1.3, 1.1]}}, "backward": {"rev-vdW-DF2_zero_point_change_to_the_top_eV": 0.0, "rev-vdW-DF2_prefactor_over_the_top_at_300_°C_per_s": "2.7e+13", "log10_rate_constant_per_s": {"rev-vdW-DF2": [2.2, 4.2, 5.7], "r²SCAN+rVV10": [0.8, 3.1, 4.7], "optB88-vdW": [3.4, 5.2, 6.5], "RPBE": [5.7, 7.1, 8.1], "range": [4.9, 4.0, 3.4], "range_without_RPBE": [2.6, 2.1, 1.8]}}}, "in_rev-vdW-DF2": {"apart": {"SiHN(CH3)2*": "N to 1 Ti; Si to 3 Ti; H to 1 Ti", "N(CH3)2*": "C to 1 Ti (×2); H to 1 Ti (×2); N to 3 Ti", "SiH*": "Si to 1 Si and 3 Ti; H to 1 Ti"}, "along_the_path": {"before": {"eV_against_the_top_on_the_structures_mesh": -1.0, "parting_N5–Si10_Å": 1.85, "bonded": "N to 1 Ti; Si to 3 Ti; H to 1 Ti"}, "top": {"eV_against_the_top_on_the_structures_mesh": 0.0, "parting_N5–Si10_Å": 3.58, "bonded": "N to 1 Si and 1 Ti; Si to 1 Si and 3 Ti; H to 1 Ti"}, "after": {"eV_against_the_top_on_the_structures_mesh": -0.15, "parting_N5–Si10_Å": 3.8, "bonded": "N to 1 Si and 1 Ti; Si to 1 Si and 3 Ti; H to 1 Ti"}}, "at_the_top": {"bonds_to_the_slab_Å": {"N5–Ti(s)": [2.03], "N5–Si(s)": [2.33], "Si10–Ti(s)": [2.43, 2.51, 2.91], "Si10–Si(s)": [2.71], "H11–Ti(s)": [2.01]}, "own_bonds_Å": {"C1–N5": 1.47, "N5–C6": 1.47, "Si10–H11": 1.57}, "bader_charge_e": -1.22, "bader_charges_e": {"C1": 0.31, "N5": -1.15, "C6": 0.3, "Si10": -0.07}, "work_function_eV": {"clean": 4.54, "with_it": 4.38}, "d_band_centre_of_the_bonded_atoms_when_clean_eV": 0.95, "moment_of_the_cell_μB": {"clean": 2.07, "with_it": 0.39}, "largest_move_of_a_slab_atom_Å": 0.34, "wavenumbers_cm-1": "103i 80 111 128 141 191 242 247 261 273 286 465 503 840 901 1012 1059 1096 1098 1201 1376 1398 1414 1422 1432 1441 1749 2882 2884 2928 2933 3021 3023", "structure_Å": "C1 0.00 0.00 2.69; H2 0.07 -0.97 3.22; H3 -0.91 0.00 2.07; H4 -0.08 0.80 3.45; N5 1.19 0.22 1.86; C6 2.39 0.03 2.69; H7 3.29 0.02 2.08; H8 2.32 -0.93 3.24; H9 2.47 0.85 3.43; Si10 1.25 3.79 1.62; H11 -0.26 4.16 1.82; Ti(s) 1.20 1.28 0.13; Si(s) 1.20 -1.39 0.17; Ti(s) -0.48 4.02 -0.18; Ti(s) 2.87 4.03 -0.17; Si(s) 1.21 5.97 0.02"}}, "doubts": ["Some of these results are doubtful; see the notes after them."], "notes_on_the_results": {"doubts": ["SiHN(CH3)2* has no spin in r²SCAN+rVV10, which would make the slab a stronger magnet. Its energy includes rev-vdW-DF2's change with spin less the clean slab's, of -0.01 eV.", "SiHN(CH3)2* had the program's warning on its electronic state: unconfirmed state.", "N(CH3)2* has no spin in r²SCAN+rVV10, which would make the slab a stronger magnet. Its energy includes rev-vdW-DF2's change with spin less the clean slab's, of -0.04 eV.", "N(CH3)2* had the program's warning on its electronic state: unconfirmed state.", "SiH* has no spin in r²SCAN+rVV10, which would make the slab a stronger magnet. Its energy includes rev-vdW-DF2's change with spin less the clean slab's, of -0.01 eV.", "SiH* had the program's warning on its electronic state: unconfirmed state.", "The top has no spin in r²SCAN+rVV10, which would make the slab a stronger magnet. Its energy includes rev-vdW-DF2's change with spin less the clean slab's, of -0.01 eV.", "The top had the program's warning on its electronic state: unconfirmed state."]}, "run_times": ["a search for a fragment's poses with the learned potential PET-MAD (101 atoms): 768 s on 16 vCPUs (AMD EPYC).", "a search for a step's saddles with the learned potential PET-MAD (101 atoms): 1,496 s on 16 vCPUs (Intel Xeon).", "rev-vdW-DF2 search for a saddle and its ends in our DFT code, with the learned potential PET-MAD choosing the steps (101 atoms): 7,405 s on 16 vCPUs (Intel Xeon).", "rev-vdW-DF2 relaxation of a slab in our DFT code (90 atoms): 360 s on 16 vCPUs (AMD EPYC).", "rev-vdW-DF2 single point on a slab in our DFT code, with a search for lower electronic states, 4 runs (90 to 101 atoms): 38 to 9,352 s each on 16 vCPUs (AMD EPYC, Intel Xeon).", "r²SCAN+rVV10 single point on a slab in our DFT code, with a search for lower electronic states, 2 runs (90 to 101 atoms): 220 to 334 s each on 16 vCPUs (AMD EPYC, Intel Xeon).", "optB88-vdW single point on a slab in our DFT code, with a search for lower electronic states (90 atoms): 889 s on 16 vCPUs (AMD EPYC).", "RPBE single point on a slab in our DFT code, with a search for lower electronic states (90 atoms): 1,175 s on 16 vCPUs (AMD EPYC).", "searches for saddles and their ends with a learned potential, and not DFT (101 atoms): 30 s on one shared H100.", "rev-vdW-DF2 single point on a slab in our DFT code, with a search for lower electronic states (101 atoms): 1,414 s on 32 vCPUs (AMD EPYC).", "optB88-vdW single point on a slab in our DFT code, with a search for lower electronic states (101 atoms): 858 s on 32 vCPUs (AMD EPYC).", "RPBE single point on a slab in our DFT code, with a search for lower electronic states (101 atoms): 512 s on 32 vCPUs (AMD EPYC).", "rev-vdW-DF2 force constants of an adsorbate by finite differences in our DFT code, 2 runs (101 atoms): 1,833 to 2,693 s each on 16 vCPUs (AMD EPYC, Intel Xeon)."]}